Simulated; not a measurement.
{"formula": "Cu2SiS3", "space_group": "Cc", "property": "Seebeck coefficient against doping and temperature", "of": {"carriers": "holes"}, "method": {"name": "Boltzmann equation at a constant relaxation time, on HSE06's bands with spin–orbit coupling, as our own script fitted them to its levels and r²SCAN's", "program": "The DFT code and BoltzTraP2 26.3.1"}, "notes": ["BoltzTraP2 interpolated the bands from 441 k-points that symmetry leaves distinct, and misses further points near the edges by about 1 meV.", "Each mass is that of one parabolic band with as many holes and the same conductivity or Seebeck coefficient.", "The values without an axis are for grains of all orientations side by side. In so low a symmetry the axes are the conductivity's principal ones, which are found anew at each doping and temperature.", "While one sign of carrier conducts, the coefficient depends on how the relaxation time changes with energy, and not on its length. The second set of values has scattering in proportion to the density of states, which in doped crystals missed measurements by more, nearly always falling short, and sometimes had the wrong sign.", "Doping only moves the Fermi level in the static crystal's bands, which is crude at 10²¹ per cm³. Phonon drag and polarons are left out, and whether the crystal can be so doped or so heated isn't calculated.", "The remaining notes are on the crystal's structure and ground state.", "r²SCAN puts Cu's and Ag's filled d levels too high, so such a compound's gap is typically 0.6 to 1.1 eV too narrow, and can close."], "caution": "Some of these results are doubtful; see the notes after them.", "values": {"net_doping_per_cm3": [1e+18, 1e+19, 1e+20, 1e+21], "seebeck_coefficient_microvolt_per_K": {"300 K": [603, 406, 221, 84], "600 K": [711, 513, 318, 143], "900 K": [768, 570, 372, 186]}, "seebeck_coefficient_with_scattering_by_density_of_states_microvolt_per_K": {"300 K": [502, 308, 141, 32], "600 K": [625, 427, 236, 80], "900 K": [693, 495, 300, 126]}, "seebeck_coefficient_by_axis_microvolt_per_K": {"best conducting": {"300 K": [596, 399, 214, 76], "600 K": [699, 501, 306, 131], "900 K": [753, 555, 358, 171]}, "second": {"300 K": [604, 407, 219, 73], "600 K": [705, 507, 311, 185], "900 K": [813, 614, 416, 220]}, "third": {"300 K": [654, 458, 276, 122], "600 K": [770, 572, 375, 138], "900 K": [768, 570, 373, 191]}}, "conductivity_over_relaxation_time_1e18_per_ohm_m_s": {"300 K": [0.027, 0.27, 2.6, 21], "600 K": [0.022, 0.22, 2.1, 18], "900 K": [0.018, 0.18, 1.8, 16]}, "conductivity_over_relaxation_time_by_axis_1e18_per_ohm_m_s": {"best conducting": {"300 K": [0.058, 0.57, 5.4, 40], "600 K": [0.042, 0.42, 4.1, 33], "900 K": [0.033, 0.33, 3.2, 28]}, "second": {"300 K": [0.017, 0.17, 1.6, 12], "600 K": [0.013, 0.13, 1.2, 11], "900 K": [0.011, 0.11, 1.1, 11]}, "third": {"300 K": [0.0078, 0.078, 0.81, 11], "600 K": [0.01, 0.1, 1.0, 10], "900 K": [0.01, 0.1, 1.0, 9.0]}}, "fermi_level_below_the_valence_band_top_eV": {"300 K": [-0.11, -0.05, 0.02, 0.13], "600 K": [-0.29, -0.17, -0.05, 0.1], "900 K": [-0.5, -0.32, -0.14, 0.06]}, "conductivity_mass_in_electron_masses": {"300 K": [1.0, 1.0, 1.1, 1.3], "600 K": [1.3, 1.3, 1.3, 1.5], "900 K": [1.6, 1.6, 1.6, 1.8]}, "seebeck_mass_in_electron_masses": {"300 K": [2.3, 2.4, 2.5, 2.9], "600 K": [2.7, 2.7, 2.7, 2.9], "900 K": [2.8, 2.8, 2.8, 2.8]}, "highest_power_factor_over_relaxation_time_1e10_W_per_m_K2_s": {"300 K": 16, "600 K": 38, "900 K": 54}, "doping_at_that_power_factor_per_cm3": {"300 K": 5e+20, "600 K": 8e+20, "900 K": 1e+21}, "seebeck_coefficient_at_that_power_factor_microvolt_per_K": {"300 K": 121, "600 K": 156, "900 K": 186}, "gap_of_these_bands_eV": 2.46}, "structure": {"cell": {"a": 6.308, "b": 11.103, "c": 6.288, "beta": 108.32}, "sites": [["Cu", "4a", 0, 0.0875, 0], ["Cu", "4a", 0, 0.2549, 0.4969], ["Si", "4a", 0.0215, 0.4152, 0.0197], ["S", "4a", 0.3716, 0.4158, 0.1168], ["S", "4a", 0.3821, 0.2387, 0.6171], ["S", "4a", 0.387, 0.0758, 0.1442]], "relaxed_in": "r²SCAN", "starting_structure": "a calculated one from the Materials Project"}, "ground_state": {"method": "r²SCAN", "program": "dft", "energy_above_hull_meV_per_atom": 6, "magnetic_order": "none"}, "notes_on_the_results": {"notes": ["The bands are r²SCAN's, corrected by a fit to HSE06's own levels at 40 k-points. Near the edges the fit misses a point that is left out of it by about 8 meV, on average.", "The bands have a gap of 2.46 eV, against a gap of 1.61 eV in r²SCAN with spin–orbit coupling.", "Within 0.3 eV of their top, the valence bands have maxima at Γ (one valley), at the zone-boundary point k = (0, 1, 0) (one valley, with one spin, 0.11 eV lower), at Γ (one valley, 0.13 eV lower), at Γ (one valley, 0.20 eV lower) and further off at other points. Here k is in the reciprocal axes of the conventional cell. Valleys with a barrier of under 15 meV between them count as one. Where the coupling parts the spins, a valley that is named for a point may lie beside it.", "The highest power factor is sought among the dopings of 10¹⁷ to 10²¹ per cm³ that give the coefficient the carriers' own sign, and leave the Fermi level within 0.5 eV of the gap. At 900 K it is still rising at one of those limits."], "on_the_method": {"known_error": "In our only tests with gaps over 1 eV in r²SCAN, on three oxides and TiCoSb, whose gaps reach 2.2 eV, it fell short of all 14 measured coefficients, typically by a third."}}, "run_times": {"this_property": ["r²SCAN+SOC single point with band energies, 9 runs (12 atoms, 45 k-points): from 11 s (bands at 14 k-points) to 52 s (bands at 81 k-points) on 16 vCPUs (AMD EPYC), summing to 4.3 min.", "Gaussian-process model of a hybrid's correction to the bands, 3 runs: 2 to 4 s each on 4 vCPUs (AMD EPYC), summing to 9 s.", "HSE06+SOC single point with band energies, 2 runs (12 atoms, 3×3×3 k-mesh, light settings): 3.6 min (bands at 12 k-points) and 3.8 min (bands at 18 k-points) on 16 vCPUs (AMD EPYC).", "BoltzTraP2, band interpolation and Boltzmann transport (12 atoms, 22 bands, 441 irreducible k-points): 6 s on 4 vCPUs (AMD EPYC).", "BoltzTraP2, band interpolation and search for valleys (12 atoms, 22 bands, 441 irreducible k-points): 3 s on 4 vCPUs (AMD EPYC).", "Together these used 3.1 vCPU-hours."]}}